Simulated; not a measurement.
{"formula": "K3(B12H12)I", "space_group": "R-3m", "property": "band gap", "method": {"name": "HSE06, without phonons or spin–orbit coupling, but for the values that name the coupling", "program": "dft", "known_error": "In our tests on ten ionic halides to which it gave 4 to 6 eV, HSE06 was 1.1 to 2.6 eV narrower than the measured band gap."}, "notes": ["HSE06's band edges were sought on its k-mesh, at points where the ground state's bands lie at or near their edges, and where its own levels pointed to a narrower gap. So a place that symmetry doesn't fix is usually taken from those bands, and is only rough.", "The change that spin–orbit coupling makes to the gap is from HSE06 made self-consistent with it.", "Coordinates of k are in the reciprocal axes of the conventional cell."], "values": {"band_gap_eV": 5.89, "gap_type": "indirect", "valence_top_at": "near k = (0.24, 0.24, 0)", "conduction_bottom_at": "Γ", "least_direct_gap_eV": 5.92, "least_direct_gap_at": "Γ", "band_gap_with_spin_orbit_eV": 5.65, "least_direct_gap_with_spin_orbit_eV": 5.69}, "structure": {"cell": {"a": 10.193, "c": 11.193}, "sites": [["K", "9d", 0.5, 0, 0.5], ["B", "18h", 0.0579, 0.9421, 0.3801], ["B", "18h", 0.0939, 0.9061, 0.5285], ["H", "18h", 0.0989, 0.9011, 0.2951], ["H", "18h", 0.1605, 0.8395, 0.55], ["I", "3a", 0, 0, 0]], "relaxed_in": "r²SCAN", "starting_structure": "a measured one from the Crystallography Open Database"}, "ground_state": {"method": "r²SCAN", "program": "dft", "energy_above_hull_meV_per_atom": 6, "band_gap_eV": 5.3, "band_gap_with_spin_orbit_eV": 5.08, "magnetic_order": "none"}, "notes_on_the_results": {"notes": ["At their nearest, the two edges' k-points lie 0.30 Å⁻¹ apart."]}, "run_times": {"this_property": ["HSE06 single point with band energies, 2 runs (28 atoms, 3×3×3 k-mesh): 17 s (bands at 2 k-points) and 38 s (bands at 4 k-points) on 16 vCPUs (AMD EPYC).", "HSE06+SOC single point with band energies (28 atoms, 3×3×3 k-mesh, bands at 2 k-points): 2.5 min on 16 vCPUs (AMD EPYC).", "Together these used 54 vCPU-minutes."]}}